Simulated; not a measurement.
{"formula": "Zr4FeRh", "space_group": "P4/mcc", "property": "orbital make-up of the electronic states", "method": {"name": "r²SCAN, with Löwdin's projections of the states", "program": "our DFT code", "known_error": "In our tests on 61 crystals, our DFT code and VASP agreed within 0.05 eV on a centre and 1 point on a share nine times in ten, but another choice of orbitals often changes a share by 10 to 60% of itself, and typically moves a centre by 0.1 eV, or by 0.3 for an early metal's d and 0.7 for a metal's p."}, "notes": ["Our DFT code projects the states on free atoms' orbitals, made orthogonal by Löwdin's method, and our own script averages over energy, so counts and shares are approximate.", "A shell's centre is the mean energy of the middle 80% of its filled states, over all its element's atoms, and its marks are the means around their 10% and 90% points. Its count includes its share of the bonds, so a formally empty shell has one too.", "Energies are from the Fermi level, and states are counted down to −12 eV, or −17 for Zr 4d. A shell may have gaps between its marks, so its centre is a mean and needn't be a level. Weight in a distant band can pull a mark far out, and the centre too.", "Densities of states are of both spins, and are converged to about 5%, except beside narrow peaks and in dips. Those at the Fermi level are averaged over about 0.1 eV, so beside a steep edge they take in its tail.", "The rest of the states lies in shells that aren't named, such as most elements' outer s, or in no orbital, as between the atoms. Most metals' empty p shells aren't projected on, so their neighbours' counts and shares take in part of that weight.", "The remaining notes are on the crystal's structure and ground state.", "r²SCAN puts the magnetic metals Cr, Fe and Co too low in energy beside many of their compounds, so one that has been made can seem unstable, most of all where that element is among its competing phases.", "r²SCAN can give a metal moments that are too large, or that the real one lacks, and can choose the wrong order."], "values": {"filled_shells": {"Zr 4d": {"electrons_per_atom": 3.0, "centre_eV": -1.68, "lower_mark_eV": -3.7, "upper_mark_eV": -0.3}, "Fe 3d": {"electrons_per_atom": 6.9, "centre_eV": -1.85, "lower_mark_eV": -3.0, "upper_mark_eV": -0.6}, "Rh 4d": {"electrons_per_atom": 8.3, "centre_eV": -3.13, "lower_mark_eV": -4.1, "upper_mark_eV": -1.6}}, "states_at_the_fermi_level_per_eV_per_atom": 0.9, "mean_states_per_eV_per_atom_in_ranges_from_the_fermi_level": {"−1.5 to 0 eV": 1.19, "−0.3 to 0 eV": 1.14, "0 to 0.3 eV": 0.85, "0 to 1.5 eV": 1.08}, "shares_at_the_fermi_level_percent": {"Zr 4d": 67, "Fe 3d": 12, "Rh 4d": 6, "the rest": 15}, "states_at_the_fermi_level_per_eV_per_atom_of_its_element": {"Zr 4d": 0.9, "Fe 3d": 0.64, "Rh 4d": 0.32}}, "structure": {"cell": {"a": 6.388, "c": 5.731}, "sites": [["Zr", "8m", 0.1687, 0.3189, 0], ["Fe", "2a", 0, 0, 0.25], ["Rh", "2c", 0.5, 0.5, 0.25]], "relaxed_in": "r²SCAN", "starting_structure": "a calculated one from the Alexandria database"}, "ground_state": {"method": "r²SCAN", "program": "our DFT code", "energy_above_hull_meV_per_atom": 53, "magnetic_order": "antiferromagnetic"}, "notes_on_the_results": {"notes": ["Within 1.5 eV of the Fermi level the density of states, per eV and atom and averaged over about 0.1 eV, is highest (1.47) at −1.00 eV. Within 1.5 eV of the Fermi level it is lowest (0.80) at +0.10 eV."]}, "run_times": {"this_property": ["Our DFT code, r²SCAN single point with density of states (24 atoms, 96 k-points, 768-point k-mesh for the density of states, spin-polarised): 3.0 min on 16 vCPUs (AMD EPYC)."]}}